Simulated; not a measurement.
{"formula": "MnPd9Sn2", "space_group": "P4/mmm", "property": "Mössbauer parameters", "of": {"nucleus": "119Sn"}, "method": {"name": "r²SCAN", "program": "dft", "known_error": "In our tests its isomer shifts missed 27 measured ones by 0.12 mm/s on average, and its splittings were typically a quarter off, and too large for tin(II)."}, "notes": ["The parameters are for atoms at rest. Velocities are for the γ ray of 23.87 keV. The splitting has the sign of eQVzz, for the excited level's tabulated quadrupole moment Q of −132 mb (Stone, IAEA, INDC(NDS)-0833, 2021).", "The hyperfine field rests on the calculated magnetic order, leaves out its orbital and dipolar parts, and isn't given as a value. At Sb in Pd₂MnSb it was 15% too large (Phys. Rev. C 13, OSTI 7362589).", "The isomer shift is against CaSnO₃ or SnO₂, from the density at the nucleus by a straight line that is fitted to the measured shifts of 27 sites. How well it ranks similar crystals hasn't been tested.", "Spin–orbit coupling is left out, which can move the gradients at and beside Sn. In our tests it moved some heavy elements' by next to nothing, and Bi's in Bi₂Se₃ by over half.", "The gradients are those of the magnetic state, whose order, uneven filling of the orbitals or slight distortion can give a site a gradient or an asymmetry that the structure's symmetry forbids.", "The remaining notes are on the crystal's structure and ground state.", "r²SCAN can give a metal moments that are too large, or that the real one lacks, and can choose the wrong order."], "values": {"sites": {"Sn": {"isomer_shift_mm_per_s": 1.67, "quadrupole_splitting_mm_per_s": 0.06, "Vzz_1e21_V_per_m2": -0.71, "asymmetry": 0, "Vzz_axis": "along c", "contact_hyperfine_field_T": null}}}, "structure": {"cell": {"a": 3.983, "c": 11.834}, "sites": [["Mn", "1a", 0, 0, 0], ["Pd", "1c", 0.5, 0.5, 0], ["Pd", "2e", 0, 0.5, 0.5], ["Pd", "2h", 0.5, 0.5, 0.3316], ["Pd", "4i", 0, 0.5, 0.162], ["Sn", "2g", 0, 0, 0.3291]], "relaxed_in": "r²SCAN", "starting_structure": "a calculated one from the Alexandria database"}, "ground_state": {"method": "r²SCAN", "program": "dft", "energy_above_hull_meV_per_atom": 14, "magnetic_order": "ferromagnetic"}, "notes_on_the_results": {"notes": ["At Sn, a coarser mesh of k-points changes the quadrupole splitting by 0.01 mm/s.", "At Sn the calculation gives a contact hyperfine field of −18.1 T, counted as positive along the crystal's net spin moment.", "By Löwdin's projections, Sn's valence shell holds 1.42 s and 2.50 p electrons, of which the p orbital along the axis of Vzz holds 0.85 electrons, and the two across it 0.82 each on average. These counts move charge from anions to cations, so they compare only between sites with like neighbours, and to about 0.03 electron. In our tests an imbalance of under 0.2 electron followed the gradient poorly. In a few test crystals an s electron was worth about +3.6 mm/s of shift, and a p electron −0.4."]}, "run_times": {"this_property": ["r²SCAN single point with electric field gradients, 2 runs (12 atoms, spin-polarised): 31 s (486 k-points) and 49 s (1,014 k-points) on 16 vCPUs (AMD EPYC).", "r²SCAN single point (12 atoms, 648 k-points, spin-polarised): 40 s on 16 vCPUs (AMD EPYC).", "Together these used 32 vCPU-minutes."]}}